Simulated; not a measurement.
{"formula": "Sb2AsSe", "space_group": "Cm", "property": "surface energy and work function", "of": {"face": "(1 0 0)", "terminations": ["Sb, with Se at 0.11 Å beneath it as cut", "Sb, with As at 0.22 Å beneath it as cut"]}, "method": {"name": "r²SCAN+rVV10 on a slab", "program": "dft", "known_error": "In our r²SCAN tests, work functions were 0.2 eV too low on average and up to 0.7 (37 faces of 16 crystals), and five elements' mean surface energies within 21% of measurement; compounds' are untested."}, "notes": ["The surface stress is rough: in our test on one face of a metal, it went from 0.8 to 1.9 N/m with the mesh and the thickness.", "Layers, chains or molecules can stay where the learned potential left them, with forces under the limit, so the outer atoms' moves are unsure.", "The cut breaks no bond between nearest neighbours.", "The slab's two sides differ, so its energy and stress are their means, and any pair of numbers is in the order of the terminations.", "The slab is bare and stoichiometric. A learned potential (PET-OMat) chose its cut and starting positions, from which r²SCAN+rVV10 relaxed it, with its middle held. A reconstruction may have been missed, and no other thickness was tried.", "The values leave out spin–orbit coupling."], "values": {"mean_surface_energy_J_per_m2": 0.31, "cleavage_energy_meV_per_A2": 38.5, "work_function_eV": [4.12, 4.02], "mean_tensile_surface_stress_averaged_over_directions_N_per_m": -0.2, "outer_atoms_move_out_from_slab_middle_A": [{"Sb": -0.06}, {"Sb": -0.13}]}, "structure": {"cell": {"a": 11.956, "b": 3.894, "c": 4.493, "beta": 94.84}, "sites": [["Sb", "2a", 0, 0, 0], ["Sb", "2a", 0.2555, 0, 0.3739], ["As", "2a", 0.4813, 0, 0.4033], ["Se", "2a", 0.7648, 0, 0.8702]], "relaxed_in": "r²SCAN+rVV10", "starting_structure": "a calculated one from the Alexandria database", "slab": {"atoms": 12, "thickness_A": 17.9, "surface_cell": {"a": 3.89, "b": 4.49, "gamma": 90.0}}}, "ground_state": {"method": "r²SCAN+rVV10", "program": "dft", "energy_above_hull_meV_per_atom": 118, "magnetic_order": "none"}, "run_times": {"this_property": ["The learned potential PET-OMat, first guess at the structure, which DFT may not use (4 atoms): 8 s on 4 vCPUs (Intel Xeon).", "The learned potential PET-OMat, screening and relaxations of candidate slabs, 3 runs (at most 112 atoms): from 36 s (1 face) to 2.5 min (14 faces) on 16 vCPUs, summing to 4.3 min.", "r²SCAN+rVV10 relaxation in a fixed cell, 4 runs (cell with vacuum): from 17 s (12 atoms, 90 k-points, 6 steps) to 3.0 min (32 atoms, 30 k-points, 8 steps) on 16 vCPUs, summing to 6.0 min.", "r²SCAN+rVV10 single point, 7 runs: from 16 s (4 atoms, 1,862 k-points) to 2.8 min (32 atoms, 63 k-points, cell with vacuum) on 16 vCPUs, summing to 7.8 min.", "Together these used 4.8 vCPU-hours.", "These runs were for 4 cuts of its faces together."]}}